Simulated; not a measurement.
{"formula": "CaMnO2", "space_group": "R-3m", "property": "band gap", "method": {"name": "HSE06, without phonons or spin–orbit coupling", "program": "dft", "known_error": "In our tests on eight chalcogenides of divalent manganese, HSE06 missed the measured gap by 0.3 eV on average, and was about 1 eV too narrow in the one oxide."}, "notes": ["Whether the gap is direct is judged in the zone of the magnetic cell, which is 4 times as large as the crystal's primitive cell and folds its bands.", "Excitations within a partly filled d shell can absorb light far below this gap.", "The remaining notes are on the crystal's structure and ground state.", "r²SCAN+U can choose the wrong magnetic order, or give one to a crystal that really has none."], "caution": "The crystal's structure or ground state is in some doubt; see the notes after the results.", "structure": {"cell": {"a": 3.277, "c": 15.836}, "sites": [["Ca", "3a", 0, 0, 0], ["Mn", "3b", 0, 0, 0.5], ["O", "6c", 0, 0, 0.2457]], "relaxed_in": "r²SCAN+U (U = 1.7 eV on Mn)", "starting_structure": "a calculated one from the Materials Project"}, "values": {"band_gap_eV": 3.97, "gap_type": "indirect", "least_direct_gap_eV": 4.16, "sizes_of_the_largest_moments_within_atomic_spheres_μB": {"Mn": 4.32}}, "ground_state": {"method": "r²SCAN+U", "program": "dft", "energy_above_hull_meV_per_atom": 23, "band_gap_eV": 3.15, "magnetic_order": "antiferromagnetic"}, "notes_on_the_results": {"notes": ["The remaining notes are on the crystal's structure and ground state.", "In its magnetic order, a distortion shifts atoms by up to 0.02 Å, which is averaged out in the structure that is given."]}, "run_times": {"this_property": ["HSE06 single point with band energies (16 atoms, 30 k-points, bands at 5 k-points, spin-polarised): 36 s on 16 vCPUs (AMD EPYC)."]}}